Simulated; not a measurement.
{"formula": "TiFe2Pt3", "space_group": "Pmmm", "property": "magnetocrystalline anisotropy and orbital moments", "method": {"name": "r²SCAN with spin–orbit coupling, in the projected form, by second variation, summed by tetrahedra", "program": "dft", "known_error": "On 20 ferromagnetic metals in our tests, given their measured structures and orders, it had the measured easy direction for 16 and the anisotropy constant within a factor of two for 10, but another order can reverse its sign. r²SCAN has no unique form for spins that can tilt. On 60 random magnets with small cells, in the DFT code but with smearing, older PAW data and coarser k-meshes, the spin–orbit part in its multicollinear form, which we trust less, differed from the projected form's by a median of 21%, and had the other sign for 6. In the projected form, second variation came within 10% of self-consistent runs for 56 of the 58 of those that had both."}, "notes": ["The anisotropy field is 2K/M, the magnetic hardness is √(K/μ₀M²), and the bound on the energy product is for a coercivity as large as that field.", "With so heavy an element, second variation can be a third off a self-consistent result.", "The anisotropy is for 0 K, and includes the dipolar energy. We haven't tested the orbital moments against measurements.", "An element's sites are numbered as they come in the structure.", "The remaining notes are on the crystal's structure and ground state.", "r²SCAN puts the magnetic metals Cr, Fe and Co too low in energy beside many of their compounds, so one that has been made can seem unstable, most of all where that element is among its competing phases.", "r²SCAN can give a metal moments that are too large, or that the real one lacks, and can choose the wrong order."], "values": {"anisotropy_constant_MJ_per_m3": 2.11, "anisotropy_energy_meV_per_magnetic_atom": 0.57, "easy_axis": "b", "hard_axis": "c", "direction_is_clear_of_the_k_point_error": true, "anisotropy_field_T": 6.4, "magnetic_hardness_parameter": 1.96, "bound_on_the_energy_product_kJ_per_m3": 138, "spin_magnetisation_T": 0.83, "orbital_moments_μB": {"spins along b": {"Ti": -0.003, "Fe": 0.065, "Pt1": 0.064, "Pt2": 0.038}, "spins along a": {"Ti": -0.027, "Fe": 0.064, "Pt1": 0.072, "Pt2": 0.03}}}, "structure": {"cell": {"a": 2.772, "b": 3.773, "c": 8.224}, "sites": [["Ti", "1a", 0, 0, 0], ["Fe", "2q", 0, 0, 0.3442], ["Pt", "1h", 0.5, 0.5, 0.5], ["Pt", "2t", 0.5, 0.5, 0.1704]], "relaxed_in": "r²SCAN", "starting_structure": "a calculated one from the Alexandria database"}, "ground_state": {"method": "r²SCAN", "program": "dft", "energy_above_hull_meV_per_atom": 30, "magnetic_order": "ferrimagnetic"}, "notes_on_the_results": {"notes": ["Spin–orbit coupling is added to the collinear state by second variation. In r²SCAN the spin moments within atomic spheres are Ti −0.58, Fe 3.21, Pt1 0.37, Pt2 0.16 μB. The magnetic atoms are taken to be those of Fe.", "The easiest direction is b. Spins along a cost 0.57 meV per magnetic atom more, and along c, the hardest, 1.69. The barrier between the first two is K = 2.11 MJ/m³, to within about 0.14 from the k-points and how they are summed.", "In meV per magnetic atom, the energy along a less that along b is made of +0.60 from spin–orbit coupling in second variation with smearing, +0.01 from removing the smearing and −0.04 from the dipolar fields between the atoms (without a sample's shape). Half the change in each element's spin–orbit energy is Ti −0.01, Fe −0.18, Pt +0.75. That splits what two elements cause together equally between them, and would add up to the first part if second order were exact.", "Orbital moments are means over a site's atoms, projected on orthogonalised (Löwdin) atomic orbitals, in second variation, and positive where parallel to the atom's spin.", "The dipolar part is summed over the spin density of the run without spin–orbit coupling. It leaves out each atom's field on itself, taking an atom to be all the points that lie nearest to it.", "In its projected form, r²SCAN sees the spin density only along the direction that is being tested, so a tilt of the spins away from that direction has no exchange field.", "The finest k-mesh has 13,824 points. The directions' energies are summed on it by tetrahedra, which have no smearing but converge more slowly with the k-mesh. The density, the spin and orbital moments and the elements' shares have a Gaussian smearing of 0.1 eV. The PAW data and the cutoff, of 627 eV, are the defaults of the DFT code."]}, "run_times": {"this_property": ["r²SCAN single point (6 atoms, 512 k-points, spin-polarised): 29 s on 4 vCPUs (Intel Xeon).", "NumPy and SciPy, dipolar sum over the spin density: 3 s on 4 vCPUs (Intel Xeon).", "r²SCAN single point with force-theorem magnetic anisotropy, continued from the converged state, 2 runs (6 atoms, 512 k-points, spin-polarised): 4.0 min (4,096-point k-mesh for the non-self-consistent bands) and 8.6 min (13,824-point k-mesh for the non-self-consistent bands) on 4 vCPUs (Intel Xeon).", "Together these used 53 vCPU-minutes."]}}